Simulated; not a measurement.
{"formula": "ZnInGaO4", "space_group": "R3m", "property": "point defect", "of": {"defect": "Ge on Zn's site"}, "method": {"name": "r²SCAN supercell at one k-point, searched from several starting structures in PBEsol, corrected for its size, and set against HSE06's band edges, with the energies of the states that are stable or nearly so from a larger supercell of 175 atoms", "program": "VASP 6.6.1, with our DFT code for the band edges and the permittivity, and pydefect 0.10.1 for the correction", "known_error": "This sort of defect wasn't checked systematically, but donors' levels deeper than 0.1 eV were 0.4 eV from measured ones on average, and anion vacancies' 0.6 eV; formation energies were 0.5 eV off for Schottky and Frenkel pairs, nearly all in halides, and a like calculation of neutral oxygen vacancies was 0.8 eV off; those tests had no larger supercell."}, "notes": ["Charges from +2 to 0 were calculated, in a supercell of 63 atoms whose images lie 9.9 Å apart. There, at one mean-value k-point, away from Γ, VASP relaxed eleven defect structures with PBEsol, and then, with r²SCAN, the best at each charge that the defect held. A relaxation stops, often at its first step in the second functional, once it is predicted to gain under 4 meV more in the first or 8 meV in the second, and that gain is counted. One that runs out of steps may have up to 50 meV left. The size correction (after Kumagai and Oba) uses a static permittivity of 9.4 to 13.0 by axis.", "The remaining notes are on the crystal's structure and ground state.", "The gap of an oxide of Zn, Cd, In or tetravalent Sn in r²SCAN is often half the real one."], "caution": "Some of these results are doubtful; see the notes after them.", "values": {"host_band_gap_eV": 3.01, "stable_charges": [2, 1, 0], "further_charges_may_be_stable": true, "transition_levels": [{"charges": "+2/+1", "above_valence_band_eV": 2.9, "below_conduction_band_eV": 0.11, "kind": "shallow donor"}, {"charges": "+1/0", "above_valence_band_eV": 2.98, "below_conduction_band_eV": 0.03, "kind": "shallow donor"}], "formation_energy_with_fermi_level_at_valence_band_top_eV": {"+2": -5.27, "+1": -2.37, "0": 0.61}, "formation_energy_with_fermi_level_in_mid_gap_eV": -2.26, "growth_for_these_energies": {"favours_the_defect": "most", "chemical_potentials_from_elements_at_0_K_eV": {"Ge": 0.0, "Zn": -0.41}, "in_equilibrium_with": ["the phases into which the crystal would decompose, in its place", "elemental Ge", "solid ZnO from the Materials Project", "solid Zn₂GeO₄ from Alexandria"]}}, "structure": {"cell": {"a": 3.311, "c": 25.764}, "sites": [["Zn", "3a", 0, 0, 0], ["In", "3a", 0, 0, 0.2157], ["Ga", "3a", 0, 0, 0.4316], ["O", "3a", 0, 0, 0.0977], ["O", "3a", 0, 0, 0.3553], ["O", "3a", 0, 0, 0.5074], ["O", "3a", 0, 0, 0.9235]], "relaxed_in": "r²SCAN", "starting_structure": "a calculated one from the Materials Project"}, "ground_state": {"method": "r²SCAN", "program": "our DFT code", "energy_above_hull_meV_per_atom": 22, "magnetic_order": "none"}, "notes_on_the_results": {"notes": ["Aligned by the mean electrostatic potential, HSE06's valence-band top lies 0.96 eV below r²SCAN's, and its conduction-band bottom 0.29 eV above r²SCAN's, whose gap is 1.76 eV with the supercell's settings. Unless it is said below, a deep level stays put while those edges move, so its depth changes by that edge's shift.", "With r²SCAN, VASP also relaxed the states that are stable or nearly so in a larger supercell, of 175 atoms whose images lie 12.8 Å apart, and corrected them likewise. That changed their energies by −0.06 eV at +2. The results include those changes, while the structures and any other state's energy are the first cell's. Counting from the valence-band top, the first cell alone gave (+2/+1) shallow, about 0.11 eV from the conduction-band bottom by a hydrogen-like model; (+1/0) shallow, about 0.029 eV from the conduction-band bottom by a hydrogen-like model.", "The level (+2/+1) is shallow: no deeper state of its electron was found by a search that began in PBEsol, and a hydrogen-like model with a calculated band mass of 0.23 free-electron masses binds it by roughly 0.11 eV. The level (+1/0) is shallow: no deeper state of its electron was found by a search that began in PBEsol, and a hydrogen-like model with a calculated band mass of 0.23 free-electron masses binds it by roughly 0.029 eV.", "At a charge of +2, it has 4 O at 1.81 Å, where Zn had 4 O at 1.99 Å.", "These energies put the crystal 22 meV per atom above its competing phases of other formulas, which is within the functional's error, so it is taken as level with them, which narrows the chemical potentials' range or fixes them.", "No run was made at a negative charge, since the search stops where PBEsol shows no level of the defect's own for more electrons, so such a state isn't ruled out.", "O₂ is taken as no richer than at 1000 K and 1 bar, and all else is at 0 K. With the Fermi level less than 2.63 eV above the valence-band top its energy is below zero, so it would form until it had pushed the Fermi level back.", "Only the nearest neighbours are listed, so longer bonds may be left out. HSE06 often makes so wide a gap too narrow, by a few tenths of an eV or, in the widest, by over 2 eV, so levels may lie further from one edge or both than is given, and one just inside the true gap may be missed. The edges' error also passes into the formation energies of charged states, and of those with a shallow or localised carrier.", "The functionals r²SCAN and HSE06 agree that this defect can turn positive (a donor level), and that it is stable at a charge of +2, +1 and 0. A level counts here however deep it is, and needn't dope the crystal. Further charges may be stable in each. Of the levels that can be compared, (+2/+1) differs most: r²SCAN and HSE06 make it shallow by the same hydrogen-like model, and differ by under 1% of the gap. These results aren't independent: the hybrid starts from r²SCAN's structures and spins and tries no other charge, and r²SCAN takes HSE06's band edges. The defect wasn't calculated in DD-RSH-CAM.", "Across a series of dopants on Zn's site in this crystal, r²SCAN, HSE06 and DD-RSH-CAM mostly agree on the trend of the levels that all three give as values. Among 15 dopants, 74 pairs of those levels have the same charges and lie at least 5% of the gap apart in some functional, and all three put 62 of these pairs in the same order. That leaves out any level that one of them doesn't settle, on which they may agree less. On whether a dopant can turn positive, negative, both or neither anywhere in the gap, they agree for 13 of the 15 whose stable charges all three give."]}, "run_times": {"this_property": ["Our DFT code, r²SCAN single point (7 atoms, 121 k-points): 4 s on 4 vCPUs (AMD EPYC).", "Our DFT code, HSE06 single point with band energies (7 atoms, 121 k-points, bands at 3 k-points): 31 s on 16 vCPUs (AMD EPYC).", "Our DFT code, r²SCAN single point with band energies (7 atoms, 432 k-points, bands at 4 k-points): 5 s on 4 vCPUs (AMD EPYC).", "Our DFT code, r²SCAN DFPT Γ-point phonons, permittivity and Born charges with their ground state (7 atoms, 256 k-points, further k-points of its own for the field's response): 15 s on 16 vCPUs (AMD EPYC).", "pydefect, finite-size charge corrections, 7 runs: 2 s each on 4 vCPUs (Intel Xeon), summing to 14 s.", "Its runs, timed or not, include those on the perfect crystal, and any on an element, but not those behind its hull of competing phases."]}}